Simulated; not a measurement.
{"formula": "TlCuPdF5", "space_group": "Imma", "property": "magnetic ground state among collinear orders", "method": {"name": "r²SCAN", "program": "dft", "known_error": "On oxides and halides that come out as metals without a U in our tests, it told rightly whether a magnet has a net moment or is an antiferromagnet in 25 of 44, and gave moments to 32 of 38 that have no magnetic order. Its competing phases and elements may have used any of our builds. Put on one zero, their energies agreed within 0.13 meV per atom in nine of ten, but about one magnetic run in fifty ended in another state."}, "notes": ["The moments are spins alone, and a site's is that within a sphere whose radius is about 0.4 of its atom's shortest bond.", "The values with spin–orbit coupling rest on a further run, with no atom moved and the spins started along c. All the others leave it out.", "Without a U, r²SCAN can turn an insulating oxide or halide with moments into a metal.", "r²SCAN can give a metal moments that are too large, or that the real one lacks, and can choose the wrong order."], "caution": "Some of these results are doubtful; see the notes after them.", "structure": {"cell": {"a": 6.287, "b": 7.23, "c": 10.894}, "sites": [["Tl", "4e", 0, 0.25, 0.5837], ["Cu", "4a", 0, 0, 0], ["Pd", "4c", 0.25, 0.25, 0.25], ["F", "4e", 0, 0.25, 0.9454], ["F", "16j", 0.2454, 0.0578, 0.1209]], "relaxed_in": "r²SCAN", "starting_structure": "a calculated one, made by putting other elements into a structure from the Materials Project or the Crystallography Open Database and relaxing it with the learned potential PET-OMat"}, "values": {"magnetic_order": "antiferromagnetic", "kind_of_order_is_decided_in_this_method": true, "net_moment_μB_per_formula_unit": 0.0, "site_moments_μB": {"Cu": [0.75, -0.75]}, "with_spin_orbit": {"sizes_of_spin_moments_μB": {"Cu": 0.75}}, "without_it_on_the_same_k_points": {"sizes_of_spin_moments_μB": {"Cu": 0.75}}, "list_of_orders": [{"order": "spins opposed in all of the Cu–Cu pairs at 3.64 Å, none at 6.19 Å and none at 6.29 Å", "energy_meV_per_magnetic_atom": -10.7}, {"order": "spins opposed in all of the Cu–Cu pairs at 3.64 Å, all at 6.19 Å and half at 6.29 Å", "energy_meV_per_magnetic_atom": -10.5}, {"order": "the ground state's order (spins opposed in all of the Cu–Cu pairs at 3.64 Å, none at 6.19 Å and all at 6.29 Å)", "energy_meV_per_magnetic_atom": -10.4}, {"order": "spins opposed in half of the Cu–Cu pairs at 3.64 Å, none at 6.19 Å and half at 6.29 Å", "energy_meV_per_magnetic_atom": -0.2}, {"order": "parallel spins", "energy_meV_per_magnetic_atom": 0}]}, "ground_state": {"method": "r²SCAN", "program": "dft", "energy_above_hull_meV_per_atom": 21}, "notes_on_the_results": {"notes": ["By their coarse meshes of k-points, the list's energies can be several meV off.", "Spins are opposed in all of the Cu–Cu pairs at 3.62 Å. The spins form alternating (011) layers, 3.0 Å apart. The pairs that F bridges at over 140° are Cu–F–Cu at 3.62 Å (144°), all opposed.", "This is the lowest state found from 12 collinear starts. The list's distances and energies, per Cu, are from rougher runs with fewer k-points, on the structure relaxed from parallel spins. With the two compared states relaxed and with the full k-points, this state lies 16.6 meV per Cu below parallel spins. The order that is lowest in the list has no final run to set against this one, so the pattern of the opposed spins is in doubt. The list leaves out further states, from +0.5 up."]}}